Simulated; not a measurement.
{"formula": "La3ZnSi3", "space_group": "Imm2", "property": "magnetic ground state among collinear orders", "method": {"name": "r²SCAN", "program": "dft", "known_error": "On metals with no moment on V to Ni or in an f shell in our tests, it told rightly whether a magnet has a net moment or is an antiferromagnet in 4 of 7, gave moments to 7 of 18 that have no magnetic order, and made weak magnets' moments several times too large. Its competing phases and elements may have used any of our builds. Put on one zero, their energies agreed within 0.13 meV per atom in nine of ten, but about one magnetic run in fifty ended in another state."}, "notes": ["The moments are spins alone, and a site's is that within a sphere whose radius is about 0.4 of its atom's shortest bond.", "A label such as La1 counts that element's sites, in the structure's order.", "r²SCAN can give a metal moments that are too large, or that the real one lacks, and can choose the wrong order."], "caution": "Some of these results are doubtful; see the notes after them.", "values": {"magnetic_order": "antiferromagnetic", "kind_of_order_is_decided_in_this_method": true, "net_moment_μB_per_formula_unit": 0.0, "site_moments_μB": {"La1": [0.19, -0.19], "La2": [0.2, -0.2]}, "list_of_orders": [{"order": "the ground state's order (spins opposed in none of the La2–La2 pairs at 4.49 Å and 1/5 of the La1–La2 pairs at 6.96 Å)", "energy_meV_per_magnetic_atom": -2.6}, {"order": "parallel spins", "energy_meV_per_magnetic_atom": 0}, {"order": "spins opposed in half of the La2–La2 pairs at 4.49 Å and 1/5 of the La1–La2 pairs at 6.96 Å (0.2 μB on only half of the La)", "energy_meV_per_magnetic_atom": 6.7}]}, "structure": {"cell": {"a": 4.085, "b": 4.49, "c": 18.725}, "sites": [["La", "2a", 0, 0, 0], ["La", "2a", 0, 0, 0.3711], ["La", "2b", 0, 0.5, 0.6815], ["Zn", "2b", 0, 0.5, 0.2502], ["Si", "2a", 0, 0, 0.5482], ["Si", "2a", 0, 0, 0.8203], ["Si", "2b", 0, 0.5, 0.1216]], "relaxed_in": "r²SCAN", "starting_structure": "a calculated one from the Alexandria database"}, "ground_state": {"method": "r²SCAN", "program": "dft", "energy_above_hull_meV_per_atom": 17}, "notes_on_the_results": {"notes": ["By their coarse meshes of k-points, the list's energies can be several meV off.", "Spins are parallel out to 6.07 Å, and opposed in 1/5 of the La1–La2 pairs at 6.96 Å and in none at 7.44 Å. The spins form (001) layers 2.4 to 6.9 Å apart, two up and two down.", "This is the lowest state found from 12 collinear starts. The list's distances and energies, per magnetic atom, are from rougher runs with fewer k-points, on the structure relaxed from parallel spins. With the full k-points, and relaxed only where that promised a gain, this state lies 5.3 meV per magnetic atom below parallel spins. Relaxing this order promised next to no gain, so its structure is the one to which the parallel start relaxed. The list leaves out the state without moments, which lies at +45. The atoms that count as magnetic here are 2/3 of the La."]}}